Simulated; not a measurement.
{"formula": "Ti2Fe2CoIrGa2", "space_group": "P-4m2", "property": "a calculation that gave no result", "of": {"calculation": "a Mössbauer calculation", "settings": {"element": "Ir"}}, "method": {"name": "a Mössbauer calculation, for the crystal as relaxed in r²SCAN", "program": "dft"}, "notes": ["The remaining notes are on the crystal's structure and ground state.", "r²SCAN puts the magnetic metals Cr, Fe and Co too low in energy beside many of their compounds, so one that has been made can seem unstable, most of all where that element is among its competing phases."], "caution": "The crystal's structure or ground state is in some doubt; see the notes after the results.", "structure": {"cell": {"a": 4.144, "c": 5.874}, "sites": [["Ti", "2g", 0, 0.5, 0.2433], ["Fe", "1a", 0, 0, 0], ["Fe", "1c", 0.5, 0.5, 0.5], ["Co", "1b", 0.5, 0.5, 0], ["Ir", "1d", 0, 0, 0.5], ["Ga", "2g", 0, 0.5, 0.7595]], "relaxed_in": "r²SCAN", "starting_structure": "a calculated one from the Open Quantum Materials Database"}, "ground_state": {"method": "r²SCAN", "program": "dft", "energy_above_hull_meV_per_atom": 60, "magnetic_order": "antiferromagnetic"}, "notes_on_the_results": {"notes": ["The electrons settled in another state when they were calculated again.", "The remaining notes are on the crystal's structure and ground state.", "DFT often gives a metal weak moments that the real one lacks, so this one's may not be real."]}, "run_times": {"this_calculation": ["r²SCAN single point with electric field gradients, 5 runs (16 atoms, spin-polarised, 800 eV cutoff): from 5.6 min (432 k-points) to 11 min (960 k-points) on 16 vCPUs (AMD EPYC), summing to 39 min."]}}